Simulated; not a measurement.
{"formula": "C4H5AgN4S2", "space_group": "P-1", "property": "electric field gradients and quadrupole couplings", "method": {"name": "r²SCAN+rVV10", "program": "dft", "known_error": "In our tests on 74 crystals, 83 quadrupole couplings of various elements lay typically 10% from the measured ones, and within 25% four times in five, though small ones can be far off."}, "notes": ["The gradients are for atoms at rest. Vzz is the tensor's principal value of largest size. A coupling is the size of eQVzz/h, for the isotope's tabulated quadrupole moment Q (Stone, IAEA, INDC(NDS)-0833, 2021). A site's number counts its element's sites in the structure's order.", "Our tests had no ²H, and no ¹⁴N in a molecule. Where water or a CH₃, NH₃ or NH₄ group turns, a measured coupling is an average, and can be far smaller.", "The remaining notes are on the crystal's structure and ground state.", "r²SCAN+rVV10 puts Cu's and Ag's filled d levels too high, so such a compound's gap is typically 0.6 to 1.1 eV too narrow, and can close."], "caution": "Some of these results are doubtful; see the notes after them.", "structure": {"cell": {"a": 7.574, "b": 7.357, "c": 7.813, "alpha": 80.87, "beta": 83.92, "gamma": 65.53}, "sites": [["Ag", "2i", 0.0693, 0.4032, 0.3428], ["C", "2i", 0.1867, 0.7992, 0.3857], ["C", "2i", 0.2102, 0.9771, 0.0893], ["C", "2i", 0.2555, 0.4715, 0.9644], ["C", "2i", 0.4505, 0.8555, 0.3256], ["N", "2i", 0.1803, 0.549, 0.8321], ["N", "2i", 0.2805, 0.8819, 0.2602], ["N", "2i", 0.3077, 0.7244, 0.5165], ["N", "2i", 0.471, 0.7597, 0.4823], ["H", "2i", 0.0683, 0.1005, 0.1019], ["H", "2i", 0.2024, 0.8659, 0.0169], ["H", "2i", 0.2807, 0.6555, 0.6354], ["H", "2i", 0.3118, 1.0373, 0.0235], ["H", "2i", 0.4468, 0.0903, 0.7445], ["S", "2i", 0.0369, 0.199, 0.626], ["S", "2i", 0.3646, 0.3664, 0.1462]], "relaxed_in": "r²SCAN+rVV10", "starting_structure": "a measured one from the Crystallography Open Database"}, "values": {"sites": {"Ag": {"Vzz_1e21_V_per_m2": -7.15, "asymmetry": 0.51}, "C1": {"Vzz_1e21_V_per_m2": -1.17, "asymmetry": 0.42}, "C2": {"Vzz_1e21_V_per_m2": 4.01, "asymmetry": 0.03}, "C3": {"Vzz_1e21_V_per_m2": -3.46, "asymmetry": 0.1}, "C4": {"Vzz_1e21_V_per_m2": -2.39, "asymmetry": 0.07}, "N1": {"Vzz_1e21_V_per_m2": -3.5, "asymmetry": 0.13, "Vzz_axis": "towards a neighbouring C", "isotope": "14N", "quadrupole_coupling_size_MHz": 1.73, "highest_NQR_line_MHz": 1.35}, "N2": {"Vzz_1e21_V_per_m2": -5.52, "asymmetry": 0.1, "Vzz_axis": "at 89° to its shortest bond (to C)", "isotope": "14N", "quadrupole_coupling_size_MHz": 2.73, "highest_NQR_line_MHz": 2.11}, "N3": {"Vzz_1e21_V_per_m2": -6.33, "asymmetry": 0.98, "isotope": "14N", "quadrupole_coupling_size_MHz": 3.13, "highest_NQR_line_MHz": 3.11}, "N4": {"Vzz_1e21_V_per_m2": -8.97, "asymmetry": 0.75, "Vzz_axis": "at 34° to its shortest bond (to C)", "isotope": "14N", "quadrupole_coupling_size_MHz": 4.43, "highest_NQR_line_MHz": 4.16}, "H1": {"Vzz_1e21_V_per_m2": 2.7, "asymmetry": 0.08, "isotope": "2H", "quadrupole_coupling_size_MHz": 0.186, "highest_NQR_line_MHz": 0.143}, "H2": {"Vzz_1e21_V_per_m2": 2.74, "asymmetry": 0.07, "isotope": "2H", "quadrupole_coupling_size_MHz": 0.189, "highest_NQR_line_MHz": 0.146}, "H3": {"Vzz_1e21_V_per_m2": 2.76, "asymmetry": 0.19, "isotope": "2H", "quadrupole_coupling_size_MHz": 0.191, "highest_NQR_line_MHz": 0.152}, "H4": {"Vzz_1e21_V_per_m2": 2.83, "asymmetry": 0.1, "isotope": "2H", "quadrupole_coupling_size_MHz": 0.196, "highest_NQR_line_MHz": 0.152}, "H5": {"Vzz_1e21_V_per_m2": 2.91, "asymmetry": 0.1, "isotope": "2H", "quadrupole_coupling_size_MHz": 0.201, "highest_NQR_line_MHz": 0.156}, "S1": {"Vzz_1e21_V_per_m2": 21.1, "asymmetry": 0.23, "isotope": "33S", "quadrupole_coupling_size_MHz": 35.5, "highest_NQR_line_MHz": 17.9}, "S2": {"Vzz_1e21_V_per_m2": 20.8, "asymmetry": 0.29, "isotope": "33S", "quadrupole_coupling_size_MHz": 34.8, "highest_NQR_line_MHz": 17.7}}}, "ground_state": {"method": "r²SCAN+rVV10", "program": "dft", "energy_above_hull_meV_per_atom": 205, "magnetic_order": "none"}, "notes_on_the_results": {"notes": ["By Löwdin's projections, N2's p orbital along the axis of Vzz holds 1.46 electrons, and the two across it 1.19 each on average; N3's p orbital along the axis of Vzz holds 1.49 electrons, and the two across it 1.19 each on average; N4's p orbital along the axis of Vzz holds 1.54 electrons, and the two across it 1.11 each on average. These counts move charge from anions to cations, so they compare only between sites with like neighbours, and to about 0.03 electron. In our tests such counts followed large changes of a gradient, but not always those of about 10%.", "Where the asymmetry is near 1, Vzz's sign and axis say little.", "The remaining notes are on the crystal's structure and ground state.", "The crystal's relaxation moved far from the starting structure.", "Its volume ends 8% smaller and its cell's c ends 7% shorter than in the measured structure from which it began. The calculation leaves out thermal and zero-point expansion."]}, "run_times": {"this_property": ["r²SCAN+rVV10 single point with electric field gradients (32 atoms, 120 k-points): 16 s on 16 vCPUs (AMD EPYC).", "r²SCAN+rVV10 single point (32 atoms, 120 k-points): 37 s on 16 vCPUs (AMD EPYC).", "Together these used 14 vCPU-minutes."]}}